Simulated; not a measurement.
{"formula": "CsInSnBr6", "space_group": "P312", "property": "band gap", "method": {"name": "HSE06, without phonons or spin–orbit coupling, but for the values that name the coupling", "program": "dft", "known_error": "In our tests on 31 oxides and halides of Zn, Cd, Ga, In, Ge, Sn or Sb, HSE06's gap was nearly always narrower than the measured one, by 0.55 eV on average."}, "notes": ["HSE06's band edges were sought on its k-mesh, at points where the ground state's bands lie at or near their edges, and where its own levels pointed to a narrower gap. So a place that symmetry doesn't fix is usually taken from those bands, and is only rough.", "The change that spin–orbit coupling makes to the gap is from HSE06 made self-consistent with it.", "Coordinates of k are in the reciprocal axes of the conventional cell."], "values": {"band_gap_eV": 2.93, "gap_type": "indirect", "valence_top_at": "near k = (0.67, −0.33, 0.33)", "conduction_bottom_at": "Γ", "least_direct_gap_eV": 3.17, "least_direct_gap_at": "near k = (0.13, 0.07, 0)", "band_gap_with_spin_orbit_eV": 2.87, "least_direct_gap_with_spin_orbit_eV": 3.12}, "structure": {"cell": {"a": 7.374, "c": 7.767}, "sites": [["Cs", "1a", 0, 0, 0], ["In", "1d", "1/3", "2/3", 0.5], ["Sn", "1f", "2/3", "1/3", 0.5], ["Br", "6l", 0.0291, 0.3828, 0.2949]], "relaxed_in": "r²SCAN+rVV10", "starting_structure": "a calculated one from the Alexandria database"}, "ground_state": {"method": "r²SCAN+rVV10", "program": "dft", "energy_above_hull_meV_per_atom": 70, "band_gap_eV": 2.36, "band_gap_with_spin_orbit_eV": 2.31, "magnetic_order": "none"}, "run_times": {"this_property": ["HSE06 single point with band energies, 2 runs (9 atoms): 10 s (12 k-points, bands at 1 k-point) and 44 s (3×3×3 k-mesh, bands at 6 k-points) on 16 vCPUs (Intel Xeon).", "HSE06+SOC single point with band energies (9 atoms, 12 k-points, bands at 1 k-point): 49 s on 16 vCPUs (Intel Xeon).", "Together these used 27 vCPU-minutes."]}}